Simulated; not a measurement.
{"formula": "Mg3Sb2", "space_group": "P-3m1", "property": "point defect", "of": {"defect": "interstitial Sb"}, "method": {"name": "HSE06 supercell at one k-point, with the atoms held where r²SCAN+rVV10 left them after a search in PBEsol, and corrected for its size", "program": "VASP 6.6.1, with our DFT code for the band gap and the permittivities, and pydefect 0.10.1 for the correction", "known_error": "This sort of defect wasn't checked systematically, but donors' levels deeper than 0.1 eV were 0.3 eV from measured ones on average, and anion vacancies' 0.5 eV."}, "notes": ["Charges from −1 to −3 were calculated, in a supercell of 50 atoms whose images lie 10.7 Å apart. There, at one mean-value k-point, away from Γ, VASP relaxed ten defect structures with PBEsol, and then, with r²SCAN+rVV10, the best at each charge that the defect held. A relaxation stops, often at its first step in the second functional, once it is predicted to gain under 4 meV more in the first or 8 meV in the second, and that gain is counted. One that runs out of steps may have up to 50 meV left. The size correction (after Kumagai and Oba) uses a static permittivity of 25 to 27 by axis.", "Only its likeliest places were calculated, so a lower one may have been missed. Only the nearest neighbours are listed, so longer bonds may be left out.", "The remaining notes are on the crystal's structure and ground state.", "A real form can lie above another if it is made at high pressure or temperature. DFT can also misrank two forms, as r²SCAN puts rutile above anatase, and hcp Co above bcc.", "Without spin–orbit coupling, a narrow gap in r²SCAN+rVV10 of a compound of Sb, Te, Hg or Tl can be too wide as well as too narrow.", "With spin–orbit coupling a gap in r²SCAN+rVV10 is usually too narrow, so it needn't be nearer the real one than the gap without."], "caution": "Some of these results are doubtful; see the notes after them.", "structure": {"cell": {"a": 4.554, "c": 7.216}, "sites": [["Mg", "1a", 0, 0, 0], ["Mg", "2d", "1/3", "2/3", 0.3666], ["Sb", "2d", "1/3", "2/3", 0.7721]], "relaxed_in": "r²SCAN+rVV10", "starting_structure": "a measured one from the Crystallography Open Database"}, "values": {"host_band_gap_eV": 0.62, "stable_charges": null, "transition_levels": [{"charges": "0/-1", "above_valence_band_eV": null, "below_conduction_band_eV": null}]}, "ground_state": {"method": "r²SCAN+rVV10", "program": "our DFT code", "energy_above_hull_meV_per_atom": 7, "magnetic_order": "none"}, "notes_on_the_results": {"notes": ["VASP then ran HSE06 on one of the defect's structures and on the perfect cell, with the atoms held. Those are the states that were stable in r²SCAN or might become so, and the hybrid hasn't tested any other charge. The valence-band top is the perfect cell's highest level, moved by r²SCAN's step from its k-point to the true top, and the gap of 0.6 eV is HSE06's by our DFT code. These values leave out spin–orbit coupling, which narrows the ground state's gap by 0.12 eV.", "The study in r²SCAN has these doubts. A separate search, for the crystal's doping limits, found this defect lower, with a formation energy at the valence-band top of 1.79 eV at a charge of +1. So which charges are stable isn't settled, nor is any level or energy that this undercuts. The hybrid ran only on its structures, so a level beside a charge of +1, 0 and −1 isn't settled here either.", "As the Fermi level rises through the gap, the defect's charge seems to go from 0 to −1. (0/−1) is shallow: no supercell had that charge, and a hydrogen-like model with a calculated band mass of 0.26 free-electron masses binds it by under 0.01 eV. No positive state was found to be stable in the gap.", "Counting from the valence-band top, the study from r²SCAN+rVV10's energies, in the same gap, has (0/−1) shallow, under 0.01 eV from the valence-band top by a hydrogen-like model. Not all of that study's levels are settled.", "At a charge of −1, it has 4 Mg at 2.70 to 2.81 Å and 1 Sb at 2.77 Å, and one Sb atom has moved 1.4 Å away from it.", "No run was made at a charge of 0, so a deeper state there isn't ruled out. No run was made at a positive charge, since the search stops where PBEsol shows no level of the defect's own for more holes, so such a state isn't ruled out.", "The remaining notes are on the crystal's structure and ground state.", "The crystal lies 7 meV per atom above another structure of this formula, one from the Materials Project in space group Ia-3."]}, "run_times": {"this_property": ["Our DFT code, r²SCAN single point, 2 runs (5 atoms): 3 s (100 k-points) and 4 s (320 k-points) on 4 vCPUs (AMD EPYC).", "Our DFT code, r²SCAN single point with band energies, 4 runs (5 atoms): from 4 s (240 k-points, bands at 12 k-points) to 7 s (240 k-points, bands at 118 k-points) on 4 vCPUs (AMD EPYC), summing to 23 s.", "Our DFT code, HSE06 single point with band energies (5 atoms, 144 k-points, bands at 2 k-points): 33 s on 16 vCPUs (AMD EPYC).", "Our DFT code, r²SCAN DFPT Γ-point phonons, permittivity and Born charges with their ground state (5 atoms, 144 k-points, 1,152-point k-mesh for the density and further k-points of its own for the field's response): 46 s on 16 vCPUs (AMD EPYC).", "pydefect, finite-size charge corrections, 12 runs: 2 to 3 s each on 4 vCPUs (AMD EPYC), summing to 31 s.", "Its runs, timed or not, include those on the perfect crystal, and the semilocal search for the defect's structures."]}}